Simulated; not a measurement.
{"formula": "Cs2RbIrBr6", "space_group": "Fm-3m", "property": "spin–orbit splittings at the band edges", "method": {"name": "r²SCAN with spin–orbit coupling", "program": "dft", "known_error": "In our tests on 11 semiconductors with no atom heavier than tellurium, r²SCAN's split-off energies were typically 5% under the measured ones (in Carrier and Wei, arXiv:cond-mat/0403409), while its gaps are usually too narrow, and its spin splittings have had only one test against measurement (Sakano et al., arXiv:1205.3005)."}, "notes": ["The bands, and so the gap, were made self-consistent with spin–orbit coupling, with no atom moved.", "The crystal has an inversion, which with time reversal keeps every level twofold, so no band's spins are split.", "The remaining notes are on the crystal's structure and ground state.", "In our tests on compounds of Rh, Ir, Pd, Pt or Au with oxygen or a halogen, the gap in r²SCAN+rVV10 was typically 30 to 50% narrower than HSE06's, which may itself be too wide.", "With spin–orbit coupling a gap in r²SCAN+rVV10 is usually too narrow, so it needn't be nearer the real one than the gap without."], "values": {"r²SCAN_gap_without_the_coupling_eV": 2.11, "r²SCAN_gap_with_the_coupling_eV": 1.86, "valence_top_at": "X", "conduction_bottom_at": "X", "valence_spin_splitting_meV": 0, "valence_spin_splitting_coefficient_α_eV_Å": 0, "conduction_spin_splitting_meV": 0, "conduction_spin_splitting_coefficient_α_eV_Å": 0}, "structure": {"cell": {"a": 11.262}, "sites": [["Cs", "8c", 0.25, 0.25, 0.25], ["Rb", "4a", 0, 0, 0], ["Ir", "4b", 0.5, 0.5, 0.5], ["Br", "24e", 0.2791, 0, 0]], "relaxed_in": "r²SCAN+rVV10", "starting_structure": "a calculated one from the Alexandria database"}, "ground_state": {"method": "r²SCAN+rVV10", "program": "dft", "energy_above_hull_meV_per_atom": 34, "magnetic_order": "none"}, "notes_on_the_results": {"notes": ["Without the coupling, the valence edge at X has three levels within 390 meV. With it, the second pair of levels there lies 535 meV lower than the first, and the third 817 meV lower. The closest fit to one threefold level has a split-off energy of 612 meV, with the reverse of the coupling's sign in p orbitals. That doesn't count as a value, since levels so far apart may be unrelated, and fit by chance.", "Without the coupling, the conduction edge isn't a threefold level that lies clear of the other bands, so it gets no split-off energy."]}, "run_times": {"this_property": ["r²SCAN single point, 2 runs (10 atoms): 9 s (3×3×3 k-mesh) and 13 s (5×5×5 k-mesh) on 4 vCPUs (Intel Xeon).", "r²SCAN single point with band energies, 2 runs (10 atoms, 3×3×3 k-mesh): 7 s (bands at 3 k-points) and 17 s (bands at 22 k-points) on 4 vCPUs (Intel Xeon).", "r²SCAN+SOC single point with band energies (10 atoms, 3×3×3 k-mesh, with a search for the band edges over many further k-points): 6 s on 16 vCPUs (Intel Xeon).", "Together these used 4.7 vCPU-minutes."]}}